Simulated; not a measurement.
{"formula": "Fe2BP3O12", "space_group": "P6_3/m", "property": "relaxed structure and ground state", "method": {"name": "PBE+U (U = 3.5 eV on Fe)", "program": "dft", "in_general": "The crystal is relaxed with density functional theory in a plane-wave PAW code, using PBE+U, with spin. That is PBE, a GGA functional, with Dudarev's U of 2.4 eV on V, 2.8 eV on Cr, 3.9 eV on Mn, 3.5 eV on Fe, 3.32 eV on Co, 6.2 eV on Ni, 4.38 eV on Mo and 6.2 eV on W. DFT starts from a learned potential's guess (PET-MAD or PET-OMat) where that lies near the starting structure, and from the starting structure too where the guess goes far. A few collinear magnetic orders are tried wherever a moment survives, and the relaxation keeps the starting symmetry unless such an order, or an order of the orbitals, lowers it. All this is at 0 K, for perfectly ordered crystals, without zero-point energy, spin–orbit coupling or long-range dispersion forces. Each U acts on the metal's d orbitals, made orthogonal to its neighbours' orbitals. The values are those that Wang et al. use (2021, Sci. Rep. 11, 15496), but we refitted V's, Cr's and Fe's to measured enthalpies, since theirs act on other orbitals and are too strong on these. With a U the d electrons can settle in several states. So where a magnetic ion's electrons have a choice of orbitals, or a magnet has little or no gap, the DFT code searches for the lowest state within the cell. Where its orbitals have less symmetry than the crystal, the atoms are free to follow.", "caveats": ["The reference energies of O₂, F₂, Cl₂ and each metal with a U, and most values of U, were fitted to measured formation enthalpies, which may have included this crystal's."]}, "values": {"volume_Å3_per_atom": 12.08, "density_g_per_cm3": 3.11, "formation_energy_eV_per_atom": -2.35, "band_gap_eV": 2.34, "least_direct_gap_eV": 2.34, "magnetic_order": "antiferromagnetic", "net_spin_moment_μB_per_formula_unit": 0.0, "largest_atomic_spin_moment_μB": 3.92}, "structure": {"cell": {"a": 8.158, "c": 7.544}, "sites": [["Fe", "4f", "1/3", "2/3", 0.0464], ["B", "2a", 0, 0, 0.25], ["P", "6h", 0.3606, 0.0449, 0.25], ["O", "6h", 0.0537, 0.188, 0.25], ["O", "6h", 0.1269, 0.52, 0.25], ["O", "12i", 0.1614, 0.7268, 0.5803]], "relaxed_in": "PBE+U (U = 3.5 eV on Fe)", "starting_structure": "a measured one from the Crystallography Open Database", "before_relaxation": {"space_group": "P6_3/m", "cell": {"a": 8.031, "c": 7.409}, "sites": [["Fe", "4f", "1/3", "2/3", 0.0481], ["B", "2a", 0, 0, 0.25], ["P", "6h", 0.3604, 0.045, 0.25], ["O", "6h", 0.0571, 0.1904, 0.25], ["O", "6h", 0.1263, 0.5214, 0.25], ["O", "12i", 0.1624, 0.7282, 0.5797]]}}, "measured": ["Measured at an unlisted temperature: a = 8.031 Å and c = 7.409 Å (Zhang et al., Journal of Solid State Chemistry, 2010; COD 1563586). The relaxed volume is 5.1% larger. In the measured cell, the relaxed fractional coordinates put every atom within 0.03 Å of its measured place."], "notes_on_the_results": {"notes": ["Relaxed Fe₂BP₃O₁₂: space group P6_3/m, 36 atoms in the primitive cell, 12.08 Å³ per atom, 3.11 g/cm³", "Neighbours: Fe has 6 O (3 at 1.95 and 3 at 2.15 Å) [FeO₆ octahedron, uneven bonds, angles 74 to 98°]. B has 3 O at 1.37 Å. P has 4 O (2 at 1.53, 1 at 1.55 and 1 at 1.60 Å). O1 has 1 B at 1.37 Å and 1 P at 1.60 Å (B–O–P 138°). O2 has 1 P at 1.55 Å and 2 Fe at 2.15 Å. O3 has 1 P at 1.53 Å and 1 Fe at 1.95 Å (P–O–Fe 143°). The shortest Fe–Fe distance is 3.07 Å.", "Formation energy: −2.350 eV per atom, from Fe's fitted energy, α-rhombohedral B (space group R-3m), black P (space group Cmce; measured enthalpies usually start from red P or else from white P, which lies higher) and O₂'s fitted energy.", "Magnetism: antiferromagnetic, with no net moment. Spins are opposed in all of the Fe–Fe pairs at 3.07 Å. The spins form alternating (111) layers, 1.8 Å apart. The moments within atomic spheres, whose radii are about 0.4 of each atom's shortest bond and so grow with it, are Fe ±3.92, O3 ±0.08 μB.", "This is the lowest state found from 12 collinear starts. On the structure relaxed from parallel spins, rougher runs with fewer k-points give the states these energies in meV per Fe, by the share of Fe–Fe pairs that are opposed: this order (all at 3.07 Å, all at 4.47 Å and none at 4.76 Å), −21; all at 3.07 Å, all at 4.47 Å and 1/3 at 4.76 Å, −17.1; all at 3.07 Å, all at 4.47 Å and 2/3 at 4.76 Å, −13.7; none at 3.07 Å, all at 4.47 Å and half at 4.76 Å, −13.0; parallel, 0. With the full k-points, and relaxed only where that promised a gain, this state lies 21 meV per Fe below parallel spins. Relaxing this order promised next to no gain, so its structure is the one to which the parallel start relaxed. The list leaves out further states, from −12.4 up.", "Occupations of the d shells' natural orbitals, out of 1 for each spin, with U = 3.5 eV on Fe: Fe, majority 1.00 × 3, 0.99 × 2 and minority 0.24 × 2, 0.11 × 2, 0.09.", "Band gap (PBE+U): 2.34 eV, direct, at L."]}, "run_times": {"this_calculation": ["The learned potential PET-OMat, first guess at the structure, which DFT may not use (36 atoms): 12 s on 4 vCPUs (AMD EPYC).", "PBE+U single point, 8 runs (36 atoms, spin-polarised): from 19 s (3×3×3 k-mesh) to 46 s (3×3×3 k-mesh, light settings) on 4 vCPUs (AMD EPYC), summing to 3.9 min.", "PBE+U single point, 9 runs (spin-polarised): from 9 s (36 atoms, 5×5×5 k-mesh) to 51 s (72 atoms, 24 k-points, light settings) on 16 vCPUs, summing to 3.4 min.", "PBE+U relaxation (36 atoms, 3×3×3 k-mesh, spin-polarised, 7 steps): 12 s on 16 vCPUs (AMD EPYC).", "PBE+U single point (36 atoms, 3×3×3 k-mesh, light settings): 18 s on 4 vCPUs (AMD EPYC).", "PBE+U single point with band energies, 2 runs (36 atoms, 5×5×5 k-mesh, spin-polarised): 42 s (bands at 52 k-points) and 42 s (bands at 37 k-points) on 16 vCPUs.", "Together these used 98 vCPU-minutes."]}}